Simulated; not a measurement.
{"subject": "Si₃Ge with Sb on 0.521% of the Si sites (1.9×10²⁰ cm⁻³)", "series": ["Dopants on 0.521% of the Si sites of Si₃Ge (1.9×10²⁰ cm⁻³)", "Sb on Si in Si₃Ge"], "host": {"name": "Si₃Ge", "space_group": "P-4m2", "conventional_vectors_ang": {"a": [0.0, -3.886, 0.0], "b": [3.886, 0.0, 0.0], "c": [0.0, 0.0, 5.493]}, "about": "Its lattice was relaxed beforehand in our DFT code, with r²SCAN. It's an ordered model of an alloy whose real crystals are usually disordered.", "conduction_edge_at": "M", "valence_edge_at": "Γ"}, "cell": {"about": "One neutral dopant in a periodic cell with the undoped lattice, so the dopants form an ordered array, all of them substitutional, with no pairs, clusters or compensating defects. It doesn't show whether so much can be dissolved, or how much of it would be active in a real sample. In particular, one neutral dopant can't form a negative DX centre by taking another's electron.", "formula": "Ge64Si191Sb", "nearest_dopants_apart_ang": 19.0, "vectors_ang": [[0.0, 15.542, 10.985], [15.542, 0.0, -10.985], [0.0, 15.542, -10.985]]}, "structure": {"method": "r²SCAN in VASP 6.6.1 (our patched build), on a k-mesh of 3×3×3, through Γ, with our own optimiser. PBEsol first relaxed 12 starts with no symmetry in a cell of 64 atoms: the dopant on each of the 2 distinct sites, and on the best one or two, with its neighbours moved out or in, with a bond broken in either of two ways, and shaken. r²SCAN then relaxed the lowest few there, each with the symmetry that it nearly had, and the best once more with no symmetry and a bond stretched. The lowest, and up to three others that might be lower at this concentration, were then relaxed in this cell. A form with less symmetry is taken only if it's lower by about 0.03 eV. In r²SCAN, a dopant whose valence differs from the replaced atom's began with a moment, and unless one is given lost it, or was lower without it. A hybrid's own relaxation, which wasn't run, might trap a carrier that this leaves free.", "site": "Si 2g, beside 2 Si and 2 Ge", "point_group": "mm2", "keeps_the_site's_symmetry": true, "dopant's_move_ang": 0.01, "bonds_ang": ["Si 2.569", "Si 2.569", "Ge 2.610", "Ge 2.610"], "the_replaced_atom's_bonds_ang": ["Si 2.362", "Si 2.362", "Ge 2.396", "Ge 2.396"], "atoms_near_the_dopant_ang": ["Sb 0.000 0.000 0.000", "Si 2.108 0.000 1.469", "Si -2.108 0.000 1.469", "Ge 0.000 -2.122 -1.519", "Ge 0.000 2.122 -1.519", "Si 1.959 -1.976 2.733", "Si -1.960 1.976 2.733", "Si 1.959 1.976 2.733", "Si -1.960 -1.976 2.733", "Si 0.000 3.939 0.031", "Si 0.000 -3.939 0.031", "Si 3.940 0.000 -0.002", "Si -3.940 0.000 -0.002", "Si -1.984 -1.957 -2.836", "Si 1.984 -1.957 -2.836", "Si -1.984 1.957 -2.836", "Si 1.984 1.957 -2.836"], "other_forms": [{"energy_over_it_eV": 0.08, "site": "Si 1c, beside 4 Si", "point_group": "-42m", "keeps_the_site's_symmetry": true, "dopant's_move_ang": 0.0, "bonds_ang": ["Si 2.570", "Si 2.570", "Si 2.570", "Si 2.570"]}], "notes": ["Another site or form lies close, and the other methods might prefer it."]}, "lattice_strain": {"no_result": "It's left out, as this cell's k-mesh is too coarse. "}, "bands": {"method": "Each method is a self-consistent run in VASP 6.6.1 (our patched build) on the structure above, with a Gaussian smearing of 0.08 eV and no spin–orbit coupling. Our own script unfolds its orbitals by projecting them on the host's Bloch states. A doped cell's band edge is where most of the weight of the host's edge state has gone, so the dopant's own states may lie in the gap beyond it. Where the dopant splits degenerate states, an edge or valley is the mean of those that fold onto one k-point of the cell. Changes are from the same cell with no dopant, and an edge's own shift is against the mean potential at the cores of the host's atoms beyond the dopant's neighbours. A share on an atom is that of the weight within all the atoms' spheres. Carriers count as free where over half of their orbital (or 35%, if that gives a whole number of them) lies on the host's few states nearest the edge, or nearly all on its nearest dozen, and the edge itself holds some. Two filled orbitals that share one such state evenly count as one. The plane waves reach 330 eV, with the PAW files Ge_GW, Sb_GW and Si_GW. The undoped host's Fermi surface for that many carriers comes from fine k-meshes of its primitive cell, in the same method, at 0 K, and gives the rigid bands' values. The unfolded band's shift and slope at 4 pairs of k-points then give the values with the dopant, and those with the same carriers in a uniform background in its place. Those points lie away from the array's Bragg planes, on HSE06's surface for the nearest of 0.5, 1, 2 or 3 carriers in the cell. An ordered array also slows an orbital just by mixing in the host's states that it folds nearby, as a random alloy wouldn't. So the slope is divided by that which the same mixture of up to 14 of the nearest would have in the rigid bands. The Fermi level and the edges keep the array's repulsion between those states, except among nearly level ones, whose mean is taken. The optical mass is ne²/ε₀ωp², with ωp unscreened, so a measured plasma edge lies lower by about √ε∞. It has no enhancement by phonons. None of these functionals has the carriers' dynamical screening, which narrows a real doped crystal's gap, and only the hybrid has part of their exchange. The array folds host states near the conduction edge onto each other, and the dopant's self-consistent potential mixes them. The scattering potential is the root-mean-square matrix element between those that first become nearly level, about 0.20 eV from the edge and 0.40 Å⁻¹ apart, times the cell's volume. Where a second band is nearly level at the same wavevector, the mean includes the element with it too, which may be zero by symmetry. In the Born approximation the rate of scattering between them goes as its square. It isn't a mobility, and says nothing of scattering between other states. It's left out where the dopant mixes them strongly with further levels.", "known_error": "The masses missed our check against measured plasma energies: for 10 pairs of host and dopant, HSE06's median error was 32%, and the meta-GGAs' 19 to 34%. In HSE06, Mo in In₂O₃ got no mass, and counts as a miss. P in Ge was within 1%, Sn in In₂O₃ about 10% too light, C in GaAs 45% too heavy, and Nb in SrTiO₃ 65% too light. Two labs' masses for Al in ZnO themselves differ by a factor of 1.8. The rise of the absorption edge, or of the Fermi level over the valence edge, missed our check: for 10 donors in oxides and GaN, HSE06's was always above the measured one, by a median of 0.24 eV, or 82%, and the meta-GGAs' by 0.23 to 0.29 eV. It had the right order in 39 of the 41 pairs of one lab's samples that differ by over 0.05 eV. The gap's narrowing by carriers missed our check: for Si in β-Ga₂O₃ and Zn in GaAs, HSE06 gave only about 12% of that inferred from measurements, and the meta-GGAs about 5%. In our tests on F in ZnO and Al in Si, a cutoff of 620 eV with finer grids moved the meta-GGAs' change of gap, Fermi level and mass by at most 1%. For Al in 54 atoms of Si, a finer k-mesh moved HSE06's by 3%, 1% and under 1%. The array's shape matters. For 147 dopants in two shapes of cell, scaled to one concentration, r²SCAN's change of gap differed by a median of 0.012 eV (28% of it), and for one in ten by over 0.04 eV, or more than its own size. Between two shapes of cell, for 120 donors and acceptors in r²SCAN, the dopant's effect on the Fermi level differed by a median of 0.006 eV (2% of its depth), and for one in ten by over 0.04 eV (9%). Its effect on the mass differed by under 4% of the mass for nine in ten. ", "r²SCAN, a meta-GGA": {"k_mesh": "3×3×3, through Γ", "spin": "It was run without spin.", "outcome": "Each dopant gives 1 free electron to the host's conduction band, or 1.9×10²⁰ cm⁻³.", "undoped_gap_eV": 0.553, "gap_change_eV": -0.012, "conduction_edge": {"shift_eV": -0.022, "weight_kept_percent": 100, "on_the_dopant_percent": 1.1}, "valence_edge": {"shift_eV": -0.009, "weight_kept_percent": 99, "on_the_dopant_percent": 0.5}, "next_valleys": [{"band": "conduction", "at": "0.33 of the way from Γ to Z", "from_the_edge_when_undoped_eV": 0.189, "change_eV": 0.001}], "free_electrons": {"with_the_dopant": {"fermi_level_above_the_conduction_edge_eV": 0.225, "fermi_level_above_the_valence_edge_eV": 0.766, "optical_mass_in_electron_masses": 0.452, "unscreened_plasma_energy_eV": 0.758}, "undoped_in_a_uniform_background": {"gap_change_eV": 0.001, "fermi_level_above_the_conduction_edge_eV": 0.225, "optical_mass_in_electron_masses": 0.449, "unscreened_plasma_energy_eV": 0.76}, "undoped_with_rigid_bands": {"fermi_level_above_the_conduction_edge_eV": 0.226, "optical_mass_in_electron_masses": 0.449, "optical_mass_by_axis": {"across c": 0.579, "along c": 0.31}, "unscreened_plasma_energy_eV": 0.76, "states_at_the_fermi_level_per_eV_cm3": 2.1e+21}, "rigid_bands'_change_with_spin_orbit_coupling": {"fermi_level's_depth_eV": 0.0, "optical_mass_percent": 0}}, "band_at_the_fermi_surface": {"slope_over_the_undoped_band's": 0.99, "at_each_pair_of_k_points": [1.0, 0.97, 1.01, 0.99], "with_only_the_seven_nearest_put_down_to_the_array": 0.99, "with_the_array's_own_slowing": 0.98, "weight_kept_percent": 99, "on_the_dopant_percent": 1.5, "mostly_in_its_shell": "p", "on_the_replaced_atom_when_undoped_percent": 0.4}, "scattering_potential_for_electrons_eV_ang3": 35.0}, "TASK, a meta-GGA made for band gaps": {"k_mesh": "3×3×3, through Γ", "spin": "It was run without spin.", "outcome": "Each dopant gives 1 free electron to the host's conduction band, or 1.9×10²⁰ cm⁻³.", "undoped_gap_eV": 0.757, "gap_change_eV": -0.022, "conduction_edge": {"shift_eV": -0.032, "weight_kept_percent": 100, "on_the_dopant_percent": 1.1}, "valence_edge": {"shift_eV": -0.01, "weight_kept_percent": 99, "on_the_dopant_percent": 0.5}, "next_valleys": [{"band": "conduction", "at": "0.33 of the way from Γ to Z", "from_the_edge_when_undoped_eV": 0.254, "change_eV": 0.007}], "free_electrons": {"with_the_dopant": {"fermi_level_above_the_conduction_edge_eV": 0.269, "fermi_level_above_the_valence_edge_eV": 1.003, "optical_mass_in_electron_masses": 0.448, "unscreened_plasma_energy_eV": 0.762}, "undoped_in_a_uniform_background": {"gap_change_eV": -0.008, "fermi_level_above_the_conduction_edge_eV": 0.269, "optical_mass_in_electron_masses": 0.444, "unscreened_plasma_energy_eV": 0.765}, "undoped_with_rigid_bands": {"fermi_level_above_the_conduction_edge_eV": 0.267, "optical_mass_in_electron_masses": 0.446, "optical_mass_by_axis": {"across c": 0.611, "along c": 0.289}, "unscreened_plasma_energy_eV": 0.763, "states_at_the_fermi_level_per_eV_cm3": 1.8e+21}}, "band_at_the_fermi_surface": {"slope_over_the_undoped_band's": 1.0, "at_each_pair_of_k_points": [0.99, 0.98, 1.01, 1.0], "with_only_the_seven_nearest_put_down_to_the_array": 0.99, "with_the_array's_own_slowing": 0.99, "weight_kept_percent": 99, "on_the_dopant_percent": 1.5, "mostly_in_its_shell": "p", "on_the_replaced_atom_when_undoped_percent": 0.4}, "scattering_potential_for_electrons_eV_ang3": 41.0}, "LAK, a meta-GGA made for gaps and bonding": {"k_mesh": "3×3×3, through Γ", "spin": "It was run without spin.", "outcome": "Each dopant gives 1 free electron to the host's conduction band, or 1.9×10²⁰ cm⁻³.", "undoped_gap_eV": 0.929, "gap_change_eV": -0.014, "conduction_edge": {"shift_eV": -0.023, "weight_kept_percent": 100, "on_the_dopant_percent": 1.2}, "valence_edge": {"shift_eV": -0.009, "weight_kept_percent": 99, "on_the_dopant_percent": 0.5}, "next_valleys": [{"band": "conduction", "at": "0.33 of the way from Γ to Z", "from_the_edge_when_undoped_eV": 0.156, "change_eV": 0.0}], "free_electrons": {"with_the_dopant": {"fermi_level_above_the_conduction_edge_eV": 0.2, "fermi_level_above_the_valence_edge_eV": 1.115, "optical_mass_in_electron_masses": 0.446, "unscreened_plasma_energy_eV": 0.763}, "undoped_in_a_uniform_background": {"gap_change_eV": 0.002, "fermi_level_above_the_conduction_edge_eV": 0.2, "optical_mass_in_electron_masses": 0.442, "unscreened_plasma_energy_eV": 0.766}, "undoped_with_rigid_bands": {"fermi_level_above_the_conduction_edge_eV": 0.202, "optical_mass_in_electron_masses": 0.442, "optical_mass_by_axis": {"across c": 0.555, "along c": 0.314}, "unscreened_plasma_energy_eV": 0.767, "states_at_the_fermi_level_per_eV_cm3": 2.4e+21}}, "band_at_the_fermi_surface": {"slope_over_the_undoped_band's": 0.99, "at_each_pair_of_k_points": [1.0, 0.97, 1.01, 0.99], "with_only_the_seven_nearest_put_down_to_the_array": 0.99, "with_the_array's_own_slowing": 0.98, "weight_kept_percent": 98, "on_the_dopant_percent": 1.7, "mostly_in_its_shell": "p", "on_the_replaced_atom_when_undoped_percent": 0.4}, "scattering_potential_for_electrons_eV_ang3": 38.0}, "no_result": {"HSE06": "It wasn't run in this cell."}, "agreement": "The methods agree on the number of free carriers. At the undoped lattice the gap narrows in r²SCAN, TASK and LAK. Against the rigid bands', the optical mass changes by no more than 8% in r²SCAN, TASK and LAK."}, "run_times": ["PBEsol relaxation of a doped cell in VASP, 12 runs (64 atoms): 243 to 478 s each on 8 vCPUs (AMD EPYC, Intel Xeon).", "r²SCAN relaxation of a doped cell in VASP, 4 runs (64 to 256 atoms): 422 to 6,386 s each on 32 vCPUs (AMD EPYC, Intel Xeon).", "r²SCAN relaxation of a doped cell in VASP (64 atoms): 821 s on 16 vCPUs (Intel Xeon).", "r²SCAN bands of the doped cell in VASP (256 atoms): 9,755 s on 32 vCPUs (AMD EPYC).", "r²SCAN bands of the undoped cell in VASP (256 atoms): 5,039 s on 32 vCPUs (AMD EPYC).", "r²SCAN bands of the undoped cell with carriers in a uniform background in VASP (256 atoms): 7,293 s on 32 vCPUs (AMD EPYC).", "TASK bands of the doped cell in VASP (256 atoms): 4,318 s on 32 vCPUs (AMD EPYC).", "TASK bands of the undoped cell in VASP (256 atoms): 4,711 s on 32 vCPUs (AMD EPYC).", "TASK bands of the undoped cell with carriers in a uniform background in VASP (256 atoms): 4,710 s on 32 vCPUs (AMD EPYC).", "LAK bands of the doped cell in VASP (256 atoms): 4,856 s on 32 vCPUs (AMD EPYC).", "LAK bands of the undoped cell in VASP (256 atoms): 6,375 s on 32 vCPUs (AMD EPYC).", "LAK bands of the undoped cell with carriers in a uniform background in VASP (256 atoms): 5,990 s on 32 vCPUs (AMD EPYC).", "r²SCAN stress of the doped cell in VASP (256 atoms): 9,476 s on 32 vCPUs (Intel Xeon).", "r²SCAN stress of the undoped cell in VASP (256 atoms): 7,650 s on 32 vCPUs (AMD EPYC)."]}